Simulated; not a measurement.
{"formula": "Au12Zn3In", "space_group": "P4/mmm", "property": "electric field gradients and quadrupole couplings", "method": {"name": "r²SCAN", "program": "dft", "known_error": "These runs use's own PAW data, which differ from the ground state's."}, "notes": ["The gradients are for atoms at rest. Vzz is the tensor's principal value of largest size. A coupling is the size of eQVzz/h, for the isotope's tabulated quadrupole moment Q (Stone, IAEA, INDC(NDS)-0833, 2021). A site's number counts its element's sites in the structure's order.", "Spin–orbit coupling is left out, which can move the gradients at and beside Au and In. In our tests it moved some heavy elements' by next to nothing, and Bi's in Bi₂Se₃ by over half."], "caution": "Some of these results are doubtful; see the notes after them.", "values": {"sites": {"Au1": {"Vzz_1e21_V_per_m2": -7.68, "asymmetry": 0.0, "Vzz_axis": "along c", "isotope": "197Au", "quadrupole_coupling_size_MHz": 102, "highest_NQR_line_MHz": 50.8}, "Au2": {"Vzz_1e21_V_per_m2": -8.61, "asymmetry": 0.0, "Vzz_axis": "along c", "isotope": "197Au", "quadrupole_coupling_size_MHz": 114, "highest_NQR_line_MHz": 56.9}, "Au3": {"Vzz_1e21_V_per_m2": -7.95, "asymmetry": 0.0, "Vzz_axis": "along c", "isotope": "197Au", "quadrupole_coupling_size_MHz": 105, "highest_NQR_line_MHz": 52.6}, "Au4": {"Vzz_1e21_V_per_m2": -10.1, "asymmetry": 0.03, "Vzz_axis": "at right angles to c", "isotope": "197Au", "quadrupole_coupling_size_MHz": 134, "highest_NQR_line_MHz": 66.9}, "Au5": {"Vzz_1e21_V_per_m2": -8.44, "asymmetry": 0.07, "Vzz_axis": "at right angles to c", "isotope": "197Au", "quadrupole_coupling_size_MHz": 112, "highest_NQR_line_MHz": 55.8}, "Zn1": {"Vzz_1e21_V_per_m2": null}, "Zn2": {"Vzz_1e21_V_per_m2": null}, "In": {"Vzz_1e21_V_per_m2": null}}}, "structure": {"cell": {"a": 4.111, "c": 16.195}, "sites": [["Au", "1a", 0, 0, 0], ["Au", "1b", 0, 0, 0.5], ["Au", "2g", 0, 0, 0.2436], ["Au", "4i", 0, 0.5, 0.1219], ["Au", "4i", 0, 0.5, 0.3665], ["Zn", "1c", 0.5, 0.5, 0], ["Zn", "2h", 0.5, 0.5, 0.2453], ["In", "1d", 0.5, 0.5, 0.5]], "relaxed_in": "r²SCAN", "starting_structure": "a calculated one from the Alexandria database"}, "ground_state": {"method": "r²SCAN", "program": "dft", "energy_above_hull_meV_per_atom": 29, "magnetic_order": "none"}, "notes_on_the_results": {"notes": ["In 10²¹ V/m², Vzz comes out as +0.05 (asymmetry 0.00) at Zn1, −0.11 (asymmetry 0.00) at Zn2 and +0.62 (asymmetry 0.00) at In. That isn't given as a value, since it changes much with the k-points.", "At Au3, a coarser mesh of k-points changes the gradient by 6%.", "By Löwdin's projections in the DFT code, Au2's d orbitals hold 9.73 electrons, and dxy + dx²−y² − (dxz + dyz)/2 − dz² is −0.05, with z along the axis of Vzz; Au4's d orbitals hold 9.78 electrons, and dxy + dx²−y² − (dxz + dyz)/2 − dz² is +0.01, with z along the axis of Vzz; Au5's d orbitals hold 9.75 electrons, and dxy + dx²−y² − (dxz + dyz)/2 − dz² is −0.01, with z along the axis of Vzz. These counts move charge from anions to cations, so they compare only between sites with like neighbours, and to about 0.03 electron. A positive imbalance makes Vzz more positive, but uneven p orbitals, which aren't counted, often outweigh it.", "The gradient at Au1, Au2, Au3, Au4 and Au5 is less sure than the known error says. Those of linear gold(I) were 11 to 38% too small, and those of square-planar gold(III) up to 1.9 mm/s off, most of all where the measured one is near zero."]}, "run_times": {"this_property": ["r²SCAN single point with electric field gradients (16 atoms, 676 k-points): 2.1 min on 4 vCPUs (Intel Xeon).", "r²SCAN single point with electric field gradients on a coarser k-mesh as a check (16 atoms, 324 k-points): 19 s on 4 vCPUs (Intel Xeon).", "r²SCAN single point (16 atoms, 768 k-points): 36 s on 16 vCPUs (Intel Xeon).", "Together these used 19 vCPU-minutes."]}}